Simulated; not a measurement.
{"formula": "In2SnO5", "space_group": "Cmcm", "property": "point defect", "of": {"defect": "In on Sn's site"}, "method": {"name": "r²SCAN supercell at one k-point, searched from several starting structures in PBEsol, corrected for its size, and set against HSE06's band edges", "program": "VASP 6.6.1, with our DFT code for the band edges and the permittivity, and pydefect 0.10.1 for the correction", "known_error": "This sort of defect wasn't checked systematically, but donors' levels deeper than 0.1 eV were 0.4 eV from measured ones on average, and anion vacancies' 0.6 eV, and localised holes were up to 0.8 eV too deep; formation energies were 0.5 eV off for Schottky and Frenkel pairs, nearly all in halides, and a like calculation of neutral oxygen vacancies was 0.8 eV off."}, "notes": ["Charges from +3 to −1 were calculated, in a supercell of 80 atoms whose images lie 10.5 Å apart. There, at one mean-value k-point, away from Γ, VASP relaxed 14 defect structures with PBEsol, and then, with r²SCAN, the best at each charge that the defect held. A relaxation stops, often at its first step in the second functional, once it is predicted to gain under 4 meV more in the first or 8 meV in the second, and that gain is counted. One that runs out of steps may have up to 50 meV left. The size correction (after Kumagai and Oba) uses a static permittivity of 8.4 to 12.8 by axis.", "The remaining notes are on the crystal's structure and ground state.", "The gap of an oxide of Zn, Cd, In or tetravalent Sn in r²SCAN is often half the real one."], "caution": "Some of these results are doubtful; see the notes after them.", "structure": {"cell": {"a": 4.019, "b": 10.726, "c": 10.5}, "sites": [["Sn", "4c", 0, 0.182, 0.25], ["In", "8f", 0, 0.1379, 0.5668], ["O", "4c", 0, 0.7451, 0.25], ["O", "8f", 0, 0.0503, 0.1158], ["O", "8f", 0, 0.2995, 0.0866]], "relaxed_in": "r²SCAN", "starting_structure": "a guess, made by putting other elements into a known structure and scaling its cell"}, "values": {"host_band_gap_eV": 2.92, "stable_charges": [2, 1, 0, -1], "transition_levels": [{"charges": "+2/+1", "above_valence_band_eV": 0.48, "below_conduction_band_eV": 2.44}, {"charges": "+1/0", "above_valence_band_eV": null, "below_conduction_band_eV": null}, {"charges": "0/-1", "above_valence_band_eV": 1.27, "below_conduction_band_eV": 1.65, "kind": "hole localised at the defect"}], "formation_energy_with_fermi_level_at_valence_band_top_eV": {"+2": 0.46, "+1": 0.94, "0": 1.72, "-1": 3.0}, "formation_energy_with_fermi_level_in_mid_gap_eV": 1.54, "growth_for_these_energies": {"favours_the_defect": "most", "chemical_potentials_from_elements_at_0_K_eV": {"In": -2.98, "Sn": -3.41}, "in_equilibrium_with": ["the phases into which the crystal would decompose, in its place", "O₂ gas at 1000 K and 1 bar", "solid In₂O₃ from the Materials Project", "solid SnO₂ from the Materials Project"]}, "opposite_growth": {"chemical_potentials_from_elements_at_0_K_eV": {"In": -0.42, "Sn": 0.0}, "in_equilibrium_with": ["the phases into which the crystal would decompose, in its place", "elemental Sn", "solid In₂O₃ from the Materials Project", "solid SnO₂ from the Materials Project"], "adds_to_formation_energy_eV": 0.85}, "unpaired_electrons": {"+2": 1, "+1": 0, "0": 1, "-1": 0}, "capture_of_a_carrier": {"charge_before": 0, "captures": "electron", "zero_phonon_line_eV": 1.65, "relaxation_energy_eV": 1.0, "mean_phonon_energy_meV": 45, "huang_rhys_factor": 22.2, "classical_barrier_to_nonradiative_capture_eV": 0.1, "emission_peak_if_radiative_eV": 0.65, "emission_width_at_300_K_eV": 0.6}}, "ground_state": {"method": "r²SCAN", "program": "our DFT code", "energy_above_hull_meV_per_atom": 58, "magnetic_order": "none"}, "notes_on_the_results": {"notes": ["Aligned by the mean electrostatic potential, HSE06's valence-band top lies 0.70 eV below r²SCAN's, and its conduction-band bottom 0.23 eV above r²SCAN's, whose gap is 2.00 eV with the supercell's settings. These values leave out spin–orbit coupling, which hardly changes the ground state's gap. Unless it is said below, a deep level stays put while those edges move, so its depth changes by that edge's shift.", "The level (+1/0) isn't settled, since if the localised hole comes out too deep, it comes out too near the valence band. The crossing (+1/−1) doesn't depend on that, and lies 1.03 eV above the valence-band top. At the level (0/−1) the hole is localised on a single O (one with 3 In neighbours). Its energy is taken from the orbital that it empties, in the distorted cell with that orbital filled, since r²SCAN would spread it out, and moves with the valence-band top from r²SCAN to HSE06.", "At a charge of −1, it has 6 O at 2.05 to 2.23 Å, where Sn had 6 O at 1.99 to 2.13 Å. At a charge of +1, it has 6 O at 2.11 to 2.16 Å, where Sn had 6 O at 1.99 to 2.13 Å, and 2 O atoms have moved 0.7 to 0.8 Å off their sites, and two O have formed a bond of 1.54 Å. At a charge of +2, with one unpaired electron and 92% of the atoms' spin on two O, it has 6 O at 2.07 to 2.29 Å, where Sn had 6 O at 1.99 to 2.13 Å, and lies 0.4 Å off the site, and 2 O atoms have moved 0.8 Å off their sites, and two O have formed a bond of 1.36 Å. At a charge of 0 the defect has the localised hole. 89% of its orbital is on one O. The O's 3 bonds to In, of 2.04 to 2.10 Å, lengthen by between 0.11 and 0.17 Å.", "These energies put the crystal 58 meV per atom above its competing phases of other formulas, so it is taken as level with them, which narrows the chemical potentials' range or fixes them.", "At a charge of 0 the defect can capture an electron from the conduction-band bottom, which frees 1.65 eV. The atoms then move, by 2.7 amu^½ Å in mass-weighted distance, and give 1.00 eV to phonons, so the emission peaks at 0.65 eV. Of that relaxation, 0.29 eV is the correction for the cell's size, mostly for the ions' polarisation beyond it. The motion and its forces are only those within the cell. By the forces that set off that motion, the phonons' mean energy is 45 meV, and so the Huang–Rhys factor is 22. That makes the band 0.50 eV wide at half its height in the cold, and 0.60 eV at 300 K. The two states' parabolas cross 0.10 eV up, which is the classical barrier to capture without light. Any error in HSE06's gap passes into these energies. Stiff modes rule the phonons' mean energy, so the Huang–Rhys factor is a lower bound. In our tests in GaN, this method's emission peaks were 0.15 to 0.9 eV too low.", "By this method a hole also traps itself in the perfect crystal, by 0.49 eV, so no more than the rest of its depth binds it to the defect.", "These numbers aren't settled, and are only for information. Counted from the valence-band top, the runs put the level (+1/0) at 0.78 eV.", "O₂ is taken as no richer than at 1000 K and 1 bar, and all else is at 0 K. No growth is in equilibrium with so unstable a crystal. Its own atoms' chemical potentials are on average 0.06 eV higher than those that are used, and one element's may be many times that, which would shift the formation energies, but not the levels.", "The level (+2/+1) lies inside r²SCAN's own valence band, and would leave the gap if it moved with that edge to HSE06's. By this method, the last hole at a charge of +2 is bound hardly more deeply, if at all, than one that traps itself in the perfect crystal, which gains 0.49 eV with its self-interaction avoided. So it may belong or pass to the host, and that charge may not be stable. The charge 0 is stable by only 0.25 eV, which is within this method's error, so it may not be stable at all. This In has no valence electron left to give once the defect's charge is −1, so at +1 the further holes are on the host's atoms. Only the nearest neighbours are listed, so longer bonds may be left out. HSE06 often makes so wide a gap too narrow, by a few tenths of an eV or, in the widest, by over 2 eV, so levels may lie further from one edge or both than is given, and one just inside the true gap may be missed. The edges' error also passes into the formation energies of charged states, and of those with a shallow or localised carrier."]}, "run_times": {"this_property": ["Our DFT code, r²SCAN single point (16 atoms, 48 k-points): 8 s on 4 vCPUs (AMD EPYC).", "Our DFT code, HSE06 single point with band energies (16 atoms, 81 k-points, bands at 3 k-points): 2.0 min on 16 vCPUs (AMD EPYC).", "Our DFT code, r²SCAN single point with band energies (16 atoms, 96 k-points, bands at 4 k-points): 9 s on 4 vCPUs (AMD EPYC).", "Our DFT code, r²SCAN DFPT Γ-point phonons, permittivity and Born charges with their ground state (16 atoms, 80 k-points, further k-points of its own for the field's response): 72 s on 16 vCPUs (AMD EPYC).", "pydefect, finite-size charge corrections, 21 runs: 2 to 4 s each on 4 vCPUs (AMD EPYC), summing to 53 s.", "Its runs, timed or not, include those on the perfect crystal, and any on an element, but not those behind its hull of competing phases."]}}